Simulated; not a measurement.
{"formula": "InGa7N8", "space_group": "Cm", "property": "point defect", "of": {"defect": "interstitial H"}, "method": {"name": "DD-RSH-CAM supercell at one k-point, with the atoms held where r²SCAN left them after a search in PBEsol, and corrected for its size", "program": "VASP 6.6.1, with our DFT code for the band gap and the permittivities, and pydefect 0.10.1 for the correction", "known_error": "Hydrogen's levels were 0.13 eV from measured ones on average in eight semiconductors."}, "notes": ["Charges from +1 to −1 were calculated, in a supercell of 64 atoms whose images lie 10.0 Å apart. There, at one mean-value k-point, away from Γ, VASP relaxed eleven defect structures with PBEsol, and then, with r²SCAN, the best at each charge that the defect held. A relaxation stops, often at its first step in the second functional, once it is predicted to gain under 4 meV more in the first or 8 meV in the second, and that gain is counted. One that runs out of steps may have up to 50 meV left. The size correction (after Kumagai and Oba) uses a static permittivity of 10.0 to 11.0 by axis.", "Only its likeliest places were calculated, so a lower one may have been missed. Only the nearest neighbours are listed, so longer bonds may be left out.", "The remaining notes are on the crystal's structure and ground state.", "The gap in r²SCAN is typically 20 to 30% too narrow, by our tests."], "caution": "Some of these results are doubtful; see the notes after them.", "values": {"host_band_gap_eV": 3.06, "stable_charges": [1, -1], "further_charges_may_be_stable": true, "transition_levels": [{"charges": "+1/-1", "above_valence_band_eV": 3.01, "below_conduction_band_eV": 0.06}]}, "structure": {"cell": {"a": 10.509, "b": 6.455, "c": 7.669, "beta": 133.15}, "sites": [["In", "2a", 0, 0, 0], ["Ga", "2a", 0.0865, 0, 0.6668], ["Ga", "2a", 0.501, 0, 0.0054], ["Ga", "2a", 0.578, 0, 0.6665], ["Ga", "4b", 0.2498, 0.2524, 0.5026], ["Ga", "4b", 0.3363, 0.2496, 0.1729], ["N", "2a", 0.2018, 0, 0.0009], ["N", "2a", 0.2747, 0, 0.6686], ["N", "2a", 0.69, 0, 0.0039], ["N", "2a", 0.7544, 0, 0.6489], ["N", "4b", 0.0246, 0.2636, 0.1807], ["N", "4b", 0.4376, 0.2522, 0.5038]], "relaxed_in": "r²SCAN", "starting_structure": "an ordered model of a disordered alloy, made by putting other elements into a structure from the Materials Project or the Crystallography Open Database and relaxing it with the learned potential PET-OMat"}, "ground_state": {"method": "r²SCAN", "program": "our DFT code", "energy_above_hull_meV_per_atom": 30, "magnetic_order": "none"}, "notes_on_the_results": {"notes": ["VASP then ran DD-RSH-CAM on three of the defect's structures and on the perfect cell, with the atoms held. Those are the states that were stable in r²SCAN or might become so, and the hybrid hasn't tested any other charge. The valence-band top is the perfect cell's highest level, moved by r²SCAN's step from its k-point to the true top, and the gap of 3.1 eV is DD-RSH-CAM's by our DFT code. DD-RSH-CAM's share of exact exchange falls from 100% at short range to 18% at long range, which is the inverse of the crystal's electronic permittivity, and is half way between at 0.3 Å.", "As the Fermi level rises through the gap, the defect's charge goes from +1 to −1. (+1/−1) lies 3.01 eV above the valence-band top and 0.06 eV below the conduction-band bottom. It takes more than one electron at once, but there the charge 0 lies 0.03 eV higher by a hydrogen-like estimate, so near that a negative U isn't shown.", "Counting from the valence-band top, the study from r²SCAN's energies, in HSE06's gap of 2.7 eV, has (+1/−1) at 2.52 eV. That puts (+1/−1) 0.17 eV below HSE06's conduction-band bottom.", "At a charge of +1, it has 1 N at 1.04 Å. At a charge of −1, it has 2 Ga at 1.83 Å and 1 In at 1.95 Å.", "The level (+1/−1) lies so near the conduction-band bottom that the charge −1 may not be stable."]}, "run_times": {"this_property": ["Our DFT code, r²SCAN DFPT permittivity and Born charges with their ground state (16 atoms, 96 k-points, 336-point k-mesh for the density and further k-points of its own for the field's response): 64 s on 16 vCPUs (AMD EPYC).", "Our DFT code, RPA@r²SCAN dielectric matrix at one q-point with its ground state (16 atoms, 3 k-points, 792 empty bands, 150 eV screening cutoff): 16 s on 16 vCPUs (AMD EPYC).", "Our DFT code, DD-RSH-CAM single point (16 atoms, 45 k-points): 71 s on 16 vCPUs (AMD EPYC).", "Our DFT code, r²SCAN single point (16 atoms, 45 k-points): 10 s on 4 vCPUs (AMD EPYC).", "Our DFT code, HSE06 single point (16 atoms, 45 k-points): 62 s on 16 vCPUs (AMD EPYC).", "Our DFT code, r²SCAN single point with band energies (16 atoms, 100 k-points, bands at 4 k-points): 15 s on 4 vCPUs (AMD EPYC).", "Our DFT code, r²SCAN DFPT Γ-point phonons, permittivity and Born charges with their ground state (16 atoms, 96 k-points, 336-point k-mesh for the density and further k-points of its own for the field's response): 2.1 min on 16 vCPUs (AMD EPYC).", "pydefect, finite-size charge corrections, 13 runs: 2 to 4 s each on 4 vCPUs, summing to 36 s.", "Its runs, timed or not, include those on the perfect crystal, and the semilocal search for the defect's structures."]}}